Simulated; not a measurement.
{"formula": "K2AuSb", "space_group": "Cmcm", "property": "Bader charges", "method": {"name": "r²SCAN+rVV10, with Bader's analysis of the density", "program": "our DFT code", "known_error": "In our tests on over 100 crystals, our DFT code's and VASP's mean charges of an element differed by 0.01 e in the median, and by about 0.3 e at most, in perchlorates, where our DFT code's match a calculation with all the electrons."}, "notes": ["A Bader charge is not an oxidation state: in a salt it's usually smaller, and in an alloy it also counts how the atoms share the space.", "Our own script averages the atoms' charges, and gives any maximum of the density on a bond between two like atoms of a non-metal or metalloid to those atoms.", "The values leave out spin–orbit coupling.", "The remaining notes are on the crystal's structure and ground state.", "Without spin–orbit coupling, a narrow gap in r²SCAN+rVV10 of a compound of Sb, Te, Hg or Tl can be too wide as well as too narrow."], "values": {"mean_charges_e": {"K": 0.76, "Au": -0.7, "Sb": -0.81}, "mean_basin_volumes_Å3": {"K": 23.6, "Au": 36.5, "Sb": 47.7}}, "structure": {"cell": {"a": 10.383, "b": 7.841, "c": 6.458}, "sites": [["K", "8g", 0.1701, 0.3329, 0.25], ["Au", "4a", 0, 0, 0], ["Sb", "4c", 0, 0.7308, 0.25]], "relaxed_in": "r²SCAN+rVV10", "starting_structure": "a calculated one from the Materials Project"}, "ground_state": {"method": "r²SCAN+rVV10", "program": "our DFT code", "energy_above_hull_meV_per_atom": 0, "magnetic_order": "none"}, "run_times": {"this_property": ["Our DFT code, r²SCAN+rVV10 single point with Bader charges (8 atoms, 144 k-points): 23 s on 4 vCPUs (AMD EPYC)."]}}